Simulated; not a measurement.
{"formula": "Cu2MgSnTe4", "space_group": "I-42m", "property": "point defect", "of": {"defect": "N on Te's site"}, "method": {"name": "r²SCAN+rVV10 supercell at one k-point, searched from several starting structures in PBEsol, corrected for its size, and set against HSE06's band edges", "program": "VASP 6.6.1, with our DFT code for the band edges and the permittivity, and pydefect 0.10.1 for the correction", "known_error": "Twenty-four acceptors' levels were 0.26 eV from measured ones on average, and mostly too deep; formation energies were 0.5 eV off for Schottky and Frenkel pairs, nearly all in halides, and a like calculation of neutral oxygen vacancies was 0.8 eV off."}, "notes": ["Charges from +1 to −1 were calculated, in a supercell of 48 atoms whose images lie 11.6 Å apart. There, at one mean-value k-point, away from Γ, VASP relaxed eight defect structures with PBEsol, and then, with r²SCAN+rVV10, the best at each charge that the defect held. A relaxation stops, often at its first step in the second functional, once it is predicted to gain under 4 meV more in the first or 8 meV in the second, and that gain is counted. One that runs out of steps may have up to 50 meV left. The size correction (after Kumagai and Oba) uses a static permittivity of 11.1 to 12.1 by axis, from our DFT code's perturbation theory with r²SCAN. That functional gives this crystal a direct gap of only 0.41 eV, so the permittivity is a rough one, from a coarse k-mesh that avoids the points of high symmetry.", "N₂ is taken as no richer than at 1000 K and 1 bar, and all else is at 0 K.", "Only the nearest neighbours are listed, so longer bonds may be left out.", "The remaining notes are on the crystal's structure and ground state.", "The ground state's two gaps alone don't show whether spin–orbit coupling has inverted the bands.", "r²SCAN+rVV10 puts Cu's and Ag's filled d levels too high, so such a compound's gap is typically 0.6 to 1.1 eV too narrow, and can close.", "With spin–orbit coupling a gap in r²SCAN+rVV10 is usually too narrow, unless the bands are inverted, so it needn't be nearer the real one than the gap without."], "values": {"host_band_gap_eV": 0.93, "stable_charges": [0, -1], "transition_levels": [{"charges": "0/-1", "above_valence_band_eV": 0.06, "below_conduction_band_eV": 0.88, "kind": "shallow acceptor"}], "formation_energy_with_fermi_level_at_valence_band_top_eV": {"0": 3.05, "-1": 3.11}, "formation_energy_with_fermi_level_in_mid_gap_eV": 2.64, "growth_for_these_energies": {"favours_the_defect": "most", "chemical_potentials_from_elements_at_0_K_eV": {"N": -1.03, "Te": -0.22}, "in_equilibrium_with": ["the phases into which the crystal would decompose, in its place", "elemental Cu", "N₂ gas at 1000 K and 1 bar", "solid SnTe from the Materials Project", "solid Cu₅Sn₂Te₇ from the Materials Project"]}}, "structure": {"cell": {"a": 6.197, "c": 12.299}, "sites": [["Cu", "4d", 0, 0.5, 0.25], ["Mg", "2a", 0, 0, 0], ["Sn", "2b", 0, 0, 0.5], ["Te", "8i", 0.2497, 0.2497, 0.1405]], "relaxed_in": "r²SCAN+rVV10", "starting_structure": "a calculated one from the Open Quantum Materials Database"}, "ground_state": {"method": "r²SCAN+rVV10", "program": "our DFT code", "energy_above_hull_meV_per_atom": 28, "magnetic_order": "none"}, "notes_on_the_results": {"notes": ["Aligned by the mean electrostatic potential, HSE06's valence-band top lies 0.43 eV below r²SCAN+rVV10's, and its conduction-band bottom 0.10 eV above r²SCAN+rVV10's, whose gap is 0.40 eV with the supercell's settings. These values leave out spin–orbit coupling, which narrows the ground state's gap by 0.16 eV. Unless it is said below, a deep level stays put while those edges move, so its depth changes by that edge's shift.", "The level (0/−1) is shallow: no deeper state of its hole was found by a search that began in PBEsol, and a hydrogen-like model with a calculated band mass of 0.53 free-electron masses binds it by roughly 0.055 eV.", "At a charge of −1, it has 2 Cu at 1.95 Å, 1 Mg at 2.04 Å and 1 Sn at 2.08 Å, where Te had 2 Cu at 2.57 Å, 1 Mg at 2.79 Å and 1 Sn at 2.79 Å, and lies 0.3 Å off the site, and 2 Cu atoms have moved 0.8 Å towards the defect's site.", "These energies put the crystal 28 meV per atom above its competing phases of other formulas, which is within the functional's error, so it is taken as level with them, which narrows the chemical potentials' range or fixes them."]}, "run_times": {"this_property": ["Our DFT code, r²SCAN single point, 2 runs (8 atoms): 11 s (144 k-points) and 16 s (36 k-points) on 4 vCPUs (AMD EPYC).", "Our DFT code, r²SCAN single point with band energies, 3 runs (8 atoms): from 10 s (75 k-points, bands at 4 k-points) to 23 s (5×5×5 k-mesh, bands at 61 k-points) on 4 vCPUs (AMD EPYC), summing to 47 s.", "Our DFT code, HSE06 single point with band energies (8 atoms, 75 k-points, bands at 2 k-points): 76 s on 16 vCPUs (AMD EPYC).", "Our DFT code, HSE06 single point (8 atoms, 75 k-points): 31 s on 16 vCPUs (AMD EPYC).", "Our DFT code, r²SCAN DFPT permittivity and Born charges with their ground state (8 atoms, 32 k-points): 6.8 min on 4 vCPUs (AMD EPYC).", "Our DFT code, r²SCAN DFPT Γ-point phonons with their ground state (8 atoms, 32 k-points): 30 min on 4 vCPUs (AMD EPYC).", "pydefect, finite-size charge corrections, 7 runs: 2 to 3 s each on 4 vCPUs (AMD EPYC), summing to 20 s.", "Its runs, timed or not, include those on the perfect crystal, and any on an element, but not those behind its hull of competing phases."]}}